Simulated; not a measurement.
{"formula": "Ti3PdZn2", "space_group": "P4mm", "property": "optical response and colour of a metal", "method": {"name": "r²SCAN", "program": "dft", "known_error": "In our tests on 21 metals, its reflectance near 633 nm missed the measured one by 4 percentage points in the median, but by 19 to 28 in copper, TiN and AuAl₂, and in an earlier test by 38 in VN."}, "notes": ["The spectrum is that of independent particles, without local fields or spin–orbit coupling. The free electrons' damping isn't calculated, but taken as 0.1 eV. The transitions between bands are smeared by 0.1 eV, and their lifetimes, which would smooth peaks and dips, are left out.", "A reflectance is a flat surface's at normal incidence, and the colour is that of its mirror reflection in daylight. They and ε are means over polarisations. The film is free-standing and has that mean ε, and the sunlight is AM1.5G. The sphere is far smaller than the wavelength, and a value for a range is a mean over photon energy. The dip is the lowest clear local minimum from 390 to 750 nm, and its place is only rough.", "These are the figures of the magnetic order that is given, and can change much with that order. The plasma energy and colour can be far off if the moments are false.", "The lowest plasmon is taken as the first energy at which ε₁ rises through zero with an ε₂ under 2, or under 5 if that zero is sharp. The strongest peak of energy loss can lie far higher. Over 8 eV ε₁ often grazes zero, so the plasmon can be many eV wide, and another zero could have counted. Its energy hasn't been tested against measurement."], "caution": "The crystal's structure or ground state is in some doubt; see the notes after the results.", "structure": {"cell": {"a": 3.194, "c": 9.078}, "sites": [["Ti", "1a", 0, 0, 0], ["Ti", "1a", 0, 0, 0.339], ["Ti", "1b", 0.5, 0.5, 0.522], ["Pd", "1b", 0.5, 0.5, 0.8437], ["Zn", "1a", 0, 0, 0.6875], ["Zn", "1b", 0.5, 0.5, 0.1697]], "relaxed_in": "r²SCAN", "starting_structure": "a calculated one from the Open Quantum Materials Database"}, "values": {"unscreened_plasma_energy_of_free_electrons_eV": 2.6, "least_unscreened_plasma_energy_over_polarisations_eV": 0.96, "polarisation_of_plasmon_and_onset": "across c", "lowest_plasmon_eV": 14.26, "interband_onset_eV": null, "reflectance_percent": {"450 nm": 48, "550 nm": 59, "633 nm": 58, "650 nm": 57}, "permittivity_at_633_nm": {"ε1": 1.8, "ε2": 27}, "dip_in_reflectance": {"wavelength_nm": 400, "reflectance_percent": 43}, "interband_ε2": {"0.5 eV": 43, "0.75 eV": 33, "1 eV": 36, "1.25 eV": 31, "1.5 eV": 27, "2 eV": 26, "3 eV": 12, "5 eV": 8.3}, "colour_CIELAB": {"L*": 81, "a*": -4, "b*": 9, "C*": 10}, "sunlight_absorbed_by_an_opaque_piece_percent": 44, "daylight_through_a_10_nm_film_percent": 19, "width_of_hyperbolic_range_eV": 0.0, "absorption_of_a_small_sphere_in_water_um2_per_um3": {"400 to 700 nm": 15, "700 to 1350 nm": 4.1}, "mean_interband_ε2_from_800_to_2500_nm": 33}, "ground_state": {"method": "r²SCAN", "program": "dft", "energy_above_hull_meV_per_atom": 24, "magnetic_order": "ferromagnetic", "kind_of_order_is_decided_in_this_method": false}, "notes_on_the_results": {"notes": ["The free electrons' plasma energy is 2.60 eV (3.1 across c and 1.0 along c). The plasmon is given for light polarised across c, where the crystal conducts best. That polarisation's ε₁ first rises through zero at 0.60 eV, but with an ε₂ of 41 that is too damped to count as a plasmon. The lowest zero that is sharp, or has little loss, is the plasmon at 14.26 eV.", "For light polarised across c, the ε₂ of the transitions between bands is already over 1 at 0.3 eV, the lowest energy that is looked at, so no onset is given. A clear window, in which it stays under 1 just above the plasmon, is looked for only where the plasmon lies under 5 eV.", "At 633 nm, by axis, ε is 2.8 + 27i across c and −0.30 + 27i along c.", "The absorption of a small sphere of it in water has no strong, clear peak between 0.5 and 5 eV, but rises to 61 μm² per μm³ by 5 eV. The sphere's plasmon needs ε₁ near −3.5 and a small ε₂.", "From 2.54 eV to 2.96 eV, ε₁ is negative for one polarisation and positive for another, and that is the widest of several such stretches. But to count as hyperbolic it has to be larger in size than ε₂ in both, and no such range is 0.05 eV wide. Within that stretch it comes nearest at 2.80 eV, where ε is −1.8 + 12i across c and 2.1 + 14i along c.", "The remaining notes are on the crystal's structure and ground state.", "The magnetic order is undecided, since the lowest states are too close to rank with confidence. DFT often gives a metal weak moments that the real one lacks, so this one's may not be real."]}, "run_times": {"this_property": ["r²SCAN single point with independent-particle optics (6 atoms, 968 k-points, 484-point k-mesh for the optics, 89 bands, k·p interpolation between the k-points, spin-polarised): 84 s on 4 vCPUs (AMD EPYC)."]}}